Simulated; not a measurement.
{"formula": "C9H12N6OS", "space_group": "P-1", "property": "Bader charges", "method": {"name": "r²SCAN+rVV10, with Bader's analysis of the density", "program": "our DFT code", "known_error": "In our tests on over 100 crystals, our DFT code's and VASP's mean charges of an element differed by 0.01 e in the median, and by about 0.3 e at most, in perchlorates, where our DFT code's match a calculation with all the electrons."}, "notes": ["Sites are numbered by element in the order of the structure's list, and are given only where an element's atoms differ by 0.05 e or more.", "A Bader charge is not an oxidation state: in a salt it's usually smaller, and in an alloy it also counts how the atoms share the space.", "Our own script averages the atoms' charges, and gives any maximum of the density on a bond between two like atoms of a non-metal or metalloid to those atoms.", "The remaining notes are on the crystal's structure and ground state.", "In a crystal of molecules, the gap in r²SCAN+rVV10 was typically 35 to 45% narrower than by G₀W₀ in our tests."], "values": {"mean_charges_e": {"C": 0.69, "H": 0.24, "O": -1.27, "N": -1.3, "S": 0.07}, "charges_of_unlike_sites_e": {"C1": 0.97, "C2": 0.75, "C3": 0.4, "C4": 1.06, "C5": 1.2, "C6": 0.45, "C7": -0.09, "C8": -0.03, "C9": 1.49, "H1": 0.45, "H2": 0.02, "H3": 0.51, "H4": 0.13, "H5": 0.07, "H6": 0.03, "H7": 0.48, "H8": 0.09, "H9": 0.03, "H10": 0.03, "H11": 0.5, "H12": 0.49, "N1": -1.24, "N2": -1.32, "N3": -1.27, "N4": -1.35, "N5": -1.28, "N6": -1.36}, "mean_basin_volumes_Å3": {"C": 7.5, "H": 4.8, "O": 18.2, "N": 14.7, "S": 28.3}}, "structure": {"cell": {"a": 7.56, "b": 7.814, "c": 9.572, "alpha": 74.82, "beta": 84.62, "gamma": 89.64}, "sites": [["C", "2i", 0.0836, 0.3957, 0.3244], ["C", "2i", 0.1211, 0.3494, 0.7508], ["C", "2i", 0.1449, 0.6459, 0.8225], ["C", "2i", 0.1684, 0.6466, 0.3652], ["C", "2i", 0.1937, 0.196, 0.9721], ["C", "2i", 0.2433, 0.3752, 0.3875], ["C", "2i", 0.2438, 0.4916, 0.7812], ["C", "2i", 0.2685, 0.7918, 0.835], ["C", "2i", 0.3405, 0.2131, 0.4286], ["H", "2i", 0.0288, 0.1636, 0.2885], ["H", "2i", 0.0661, 0.5936, 0.9276], ["H", "2i", 0.1108, 0.9593, 0.1082], ["H", "2i", 0.1631, 0.7836, 0.3692], ["H", "2i", 0.1919, 0.2936, 0.6682], ["H", "2i", 0.1912, 0.9026, 0.8556], ["H", "2i", 0.2746, 0.0732, 0.1722], ["H", "2i", 0.3387, 0.5433, 0.6866], ["H", "2i", 0.3556, 0.8399, 0.7347], ["H", "2i", 0.3483, 0.7439, 0.9259], ["H", "2i", 0.4473, 0.8949, 0.4589], ["H", "2i", 0.487, 0.6733, 0.4658], ["O", "2i", 0.2975, 0.0781, 0.3895], ["N", "2i", 0.0272, 0.719, 0.7099], ["N", "2i", 0.0385, 0.5687, 0.3094], ["N", "2i", 0.0749, 0.2093, 0.8812], ["N", "2i", 0.2009, 0.0627, 0.0916], ["N", "2i", 0.2916, 0.5345, 0.4127], ["N", "2i", 0.4743, 0.2135, 0.5109], ["S", "2i", 0.3621, 0.3645, 0.9294]], "relaxed_in": "r²SCAN+rVV10", "starting_structure": "a measured one from the Crystallography Open Database"}, "ground_state": {"method": "r²SCAN+rVV10", "program": "our DFT code", "energy_above_hull_meV_per_atom": 146, "magnetic_order": "none"}, "notes_on_the_results": {"notes": ["The basins leave out 5% of the cell, where the density is under 0.001 electrons per bohr³."]}, "run_times": {"this_property": ["Our DFT code, r²SCAN+rVV10 single point with Bader charges (58 atoms, 75 k-points): 44 s on 16 vCPUs (Intel Xeon)."]}}